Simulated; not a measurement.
{"series": "Loss of Br from ZrBrZ3 as a radical, in the gas", "what_changes": "the ligand Z, which stays", "about": "These values are gathered from the members' own records, and the series may have further members that aren't given here. A pair of members is compared in the methods that have both. The methods disagree on it if two put it in opposite orders, each by more than any stated margin, and it's otherwise too close to tell if one is within that margin. Signs are counted likewise. A percentage is null where the mean size is within the margin. Agreement between methods doesn't show that they're right.", "quantities": [{"quantity": "the reaction's enthalpy at 298 K, in kJ/mol", "methods_and_checks": ["Single points, in Gaussian bases, on PBE0-D3(BJ) structures, with shared vibrational and spin–orbit terms. CCSD(T) is in a triple-zeta basis, with MP2's correction to quadruple zeta. A member may never have been made. The check that follows covers only the members that are marked as within it. On 30 measured transition metals' bond enthalpies (nearly all to F, Cl or methyl, and none of them to Zr or Hf), ωB97M-V is off by a mean of 18 kJ/mol (4.8%), and passes the marks that were set beforehand."], "members": [{"member": "ZrCl3Br (Z = Cl)", "ωB97M-V": 395.3, "PBE0-D3(BJ)": 406.6, "r²SCAN-D4": 414.9, "ωB97M(2)": 407.8, "CCSD(T)": 407.3}, {"member": "ZrBr4 (Z = Br)", "ωB97M-V": 391.9, "PBE0-D3(BJ)": 405.1, "r²SCAN-D4": 413.0, "ωB97M(2)": 406.5, "CCSD(T)": 406.3}, {"member": "ZrBr(NMe2)3 (Z = NMe2, dimethylamido)", "ωB97M-V": 459.0, "PBE0-D3(BJ)": 457.5, "r²SCAN-D4": 461.7, "ωB97M(2)": 467.9, "CCSD(T)": 465.0}, {"member": "ZrBr(OMe)3 (Z = OMe, methoxo)", "ωB97M-V": 429.8, "PBE0-D3(BJ)": 432.4, "r²SCAN-D4": 436.7, "ωB97M(2)": 437.4, "CCSD(T)": 436.3}], "agreement": {"margin": 4.0, "all methods": {"on_each_member's_sign": {"agree": 4, "disagree": 0}, "on_each_pair's_order": {"agree": 5, "disagree": 0, "too_close_to_tell": 1}}, "PBE0-D3(BJ) against ωB97M-V": {"on_each_member's_sign": {"agree": 4, "disagree": 0}, "on_each_pair's_order": {"agree": 5, "disagree": 0, "too_close_to_tell": 1}, "mean_difference": 6.4, "mean_absolute_difference_as_percent_of_the_mean_size": 1.7, "mean_absolute_difference_in_changes_between_members_as_percent_of_their_mean_size": 22.4}, "r²SCAN-D4 against ωB97M-V": {"on_each_member's_sign": {"agree": 4, "disagree": 0}, "on_each_pair's_order": {"agree": 5, "disagree": 0, "too_close_to_tell": 1}, "mean_difference": 12.6, "mean_absolute_difference_as_percent_of_the_mean_size": 3.0, "mean_absolute_difference_in_changes_between_members_as_percent_of_their_mean_size": 28.8}, "ωB97M(2) against ωB97M-V": {"on_each_member's_sign": {"agree": 4, "disagree": 0}, "on_each_pair's_order": {"agree": 5, "disagree": 0, "too_close_to_tell": 1}, "mean_difference": 10.9, "mean_absolute_difference_as_percent_of_the_mean_size": 2.6, "mean_absolute_difference_in_changes_between_members_as_percent_of_their_mean_size": 10.4}, "CCSD(T) against ωB97M-V": {"on_each_member's_sign": {"agree": 4, "disagree": 0}, "on_each_pair's_order": {"agree": 5, "disagree": 0, "too_close_to_tell": 1}, "mean_difference": 9.73, "mean_absolute_difference_as_percent_of_the_mean_size": 2.3, "mean_absolute_difference_in_changes_between_members_as_percent_of_their_mean_size": 13.0}}}, {"quantity": "the length of the bond that breaks, in Å", "methods_and_checks": ["Relaxed in PBE0-D3(BJ), in the DFT code. On 33 measured gas-phase bond lengths, PBE0-D3(BJ) is off by a mean of 0.009 Å (0.5%), and passes the marks that were set beforehand."], "members": [{"member": "ZrCl3Br (Z = Cl)", "PBE0-D3(BJ)": 2.466}, {"member": "ZrBr4 (Z = Br)", "PBE0-D3(BJ)": 2.463}, {"member": "ZrBr(NMe2)3 (Z = NMe2, dimethylamido)", "PBE0-D3(BJ)": 2.574}, {"member": "ZrBr(OMe)3 (Z = OMe, methoxo)", "PBE0-D3(BJ)": 2.55}]}]}